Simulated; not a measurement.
{"formula": "TlPO3", "space_group": "P2_1/c", "property": "phonon spectrum", "method": {"name": "harmonic phonons by finite displacements in r²SCAN", "program": "The DFT code for the forces and phonopy 4.13 for the interpolation, with our own scripts for the force constants and sums", "known_error": "In our tests of r²SCAN on insulators without moments, the highest optical frequency at Γ, without any longitudinal shift, was typically 1.3% from the measured one (91 crystals) and the entropy at 298 K 1.2% (62), with nine in ten within about 6 and 4%, but one soft polar mode was 30% too low."}, "notes": ["The force constants are from frozen waves at 8 distinct wavevectors, on a superlattice that is at least 8 Å across. One further wave was calculated apart, and the interpolation doesn't use it.", "The LO–TO splitting is from Born charges and ε∞ found by perturbation theory with r²SCAN.", "The optical frequencies at Γ are without the shift of the longitudinal modes.", "The sums over the modes are given whether or not the crystal survives to each temperature, and leave out anharmonicity and thermal expansion.", "An instability between the calculated wavevectors could be missed, as could a weak one to a uniform strain.", "The Debye temperature is that of a Debye spectrum with the same mean frequency, and can lie far from the usual one, which rests on the sound waves.", "The dispersion's lines are in the reciprocal axes of the conventional cell, and run from Γ up to the wave that doubles the primitive cell. A point with * is interpolated, which is least sure for the lowest branches, and can make a real mode imaginary. At ζ = 0 the longitudinal modes have their shift for that direction. On a superlattice under 10 Å across, a low mode with * can be off by half or more, as one was in our test of HfVGe. Here the interpolation may well make the lowest modes too soft.", "Wavevectors q are in the reciprocal axes of the conventional cell.", "The vibrations are calculated without spin–orbit coupling, which can shift them with such heavy atoms.", "The remaining notes are on the crystal's structure and ground state.", "The gap in r²SCAN is typically 20 to 30% too narrow, by our tests.", "With spin–orbit coupling a gap in r²SCAN is usually too narrow, so it needn't be nearer the real one than the gap without."], "caution": "Some of these results are doubtful; see the notes after them.", "values": {"has_imaginary_modes": null, "highest_frequency_cm-1": 1296, "optical_frequencies_at_gamma_cm-1": [22, 28, 28, 31, 36, 42, 48, 50, 54, 63, 63, 65, 73, 74, 75, 85, 99, 139, 144, 161, 164, 211, 215, 257, 262, 308, 314, 321, 326, 411, 411, 419, 428, 461, 463, 525, 526, 527, 541, 558, 559, 628, 630, 781, 786, 865, 866, 988, 1001, 1048, 1074, 1126, 1126, 1221, 1235, 1242, 1245], "highest_longitudinal_frequency_at_gamma_cm-1": 1295, "frequencies_at_zone_boundary_cm-1": {"q = (0, 0, 1/2)": [13, 13, 20, 20, 30, 30, 35, 35, 44, 44, 51, 51, 57, 57, 74, 74, 76, 76, 111, 111, 145, 145, 163, 163, 213, 213, 260, 260, 311, 311, 324, 324, 411, 411, 428, 428, 462, 462, 526, 526, 542, 542, 560, 560, 629, 629, 786, 786, 865, 865, 1002, 1002, 1077, 1077, 1126, 1126, 1228, 1228, 1257, 1257], "q = (1/2, 0, 1/2)": [24, 24, 28, 28, 34, 34, 36, 36, 45, 45, 54, 54, 63, 63, 66, 66, 80, 80, 100, 100, 123, 123, 160, 160, 216, 216, 261, 261, 322, 322, 326, 326, 411, 411, 425, 425, 462, 462, 526, 526, 534, 534, 557, 557, 633, 633, 789, 789, 865, 865, 996, 996, 1058, 1058, 1128, 1128, 1224, 1224, 1277, 1277], "q = (1/2, 0, 0)": [25, 25, 26, 26, 27, 33, 38, 39, 40, 41, 45, 54, 66, 67, 70, 76, 78, 80, 95, 98, 121, 133, 157, 161, 213, 219, 259, 262, 318, 322, 323, 334, 411, 411, 422, 427, 461, 462, 526, 527, 528, 539, 557, 558, 630, 635, 785, 792, 865, 866, 988, 1002, 1046, 1076, 1127, 1128, 1221, 1241, 1242, 1293], "q = (1/2, 1/2, 0)": [30, 30, 33, 33, 39, 39, 41, 41, 47, 47, 51, 51, 61, 61, 71, 71, 91, 91, 108, 108, 146, 146, 159, 159, 279, 279, 283, 283, 334, 334, 337, 337, 357, 357, 360, 360, 472, 472, 481, 481, 574, 574, 577, 577, 710, 710, 710, 710, 946, 946, 950, 950, 1088, 1088, 1090, 1090, 1231, 1231, 1234, 1234], "q = (0, 1/2, 0)": [31, 31, 34, 34, 35, 35, 41, 41, 49, 49, 56, 56, 63, 63, 81, 81, 85, 85, 110, 110, 148, 148, 156, 156, 280, 280, 292, 292, 335, 335, 336, 336, 353, 353, 360, 360, 473, 473, 479, 479, 574, 574, 575, 575, 710, 710, 713, 713, 949, 949, 953, 953, 1087, 1087, 1088, 1088, 1233, 1233, 1239, 1239], "q = (1/2, 1/2, 1/2)": [32, 32, 34, 34, 35, 35, 41, 41, 47, 47, 49, 49, 62, 62, 76, 76, 84, 84, 111, 111, 147, 147, 158, 158, 279, 279, 283, 283, 335, 335, 336, 336, 358, 358, 359, 359, 475, 475, 478, 478, 574, 574, 576, 576, 710, 710, 710, 710, 947, 947, 949, 949, 1088, 1088, 1090, 1090, 1231, 1231, 1233, 1233], "q = (0, 1/2, 1/2)": [33, 33, 34, 34, 36, 36, 39, 39, 51, 51, 52, 52, 66, 66, 74, 74, 94, 94, 109, 109, 151, 151, 151, 151, 285, 285, 286, 286, 335, 335, 335, 335, 356, 356, 358, 358, 474, 474, 477, 477, 574, 574, 575, 575, 710, 710, 713, 713, 950, 950, 952, 952, 1088, 1088, 1088, 1088, 1234, 1234, 1239, 1239]}, "dispersion_cm-1": {"(ζ, 0, 0)": {"ζ = 0": [0, 0, 0, 22, 28, 29, 31, 36, 42, 48, 50, 54, 63, 65, 73, 74, 75, 78, 99, 122, 139, 145, 161, 164, 211, 215, 257, 263, 308, 314, 322, 326, 411, 411, 428, 429, 461, 463, 525, 526, 541, 544, 558, 559, 628, 630, 786, 786, 865, 866, 1001, 1003, 1074, 1084, 1126, 1126, 1221, 1242, 1245, 1258], "ζ = 1/4*": [6, 18, 26, 29, 29, 32, 33, 36, 44, 47, 49, 55, 56, 60, 66, 72, 77, 83, 104, 113, 126, 140, 161, 161, 214, 215, 260, 261, 313, 322, 323, 326, 411, 411, 425, 428, 462, 462, 525, 526, 535, 542, 557, 558, 629, 632, 785, 790, 865, 865, 995, 1002, 1057, 1080, 1127, 1128, 1224, 1227, 1254, 1278], "ζ = 1/2": [25, 25, 26, 26, 27, 33, 38, 39, 40, 41, 45, 54, 66, 67, 70, 76, 78, 80, 95, 98, 121, 133, 157, 161, 213, 219, 259, 262, 318, 322, 323, 334, 411, 411, 422, 427, 461, 462, 526, 527, 528, 539, 557, 558, 630, 635, 785, 792, 865, 866, 988, 1002, 1046, 1076, 1127, 1128, 1221, 1241, 1242, 1293]}, "(0, ζ, 0)": {"ζ = 0": [0, 0, 0, 22, 28, 28, 31, 39, 42, 48, 50, 63, 63, 65, 73, 74, 75, 85, 89, 99, 139, 144, 161, 173, 211, 215, 257, 262, 308, 314, 321, 326, 411, 411, 419, 428, 461, 525, 525, 527, 533, 541, 558, 559, 628, 630, 781, 786, 865, 930, 988, 1001, 1048, 1074, 1126, 1126, 1221, 1235, 1245, 1255], "ζ = 1/4*": [10, 24, 31, 33, 34, 38, 40, 42, 44, 47, 48, 54, 63, 64, 76, 77, 85, 94, 99, 124, 136, 149, 159, 168, 230, 237, 265, 273, 309, 311, 327, 340, 383, 392, 408, 411, 476, 484, 485, 512, 546, 548, 581, 585, 648, 655, 761, 769, 904, 935, 977, 985, 1060, 1071, 1112, 1116, 1229, 1234, 1242, 1244], "ζ = 1/2": [31, 31, 34, 34, 35, 35, 41, 41, 49, 49, 56, 56, 63, 63, 81, 81, 85, 85, 110, 110, 148, 148, 156, 156, 280, 280, 292, 292, 335, 335, 336, 336, 353, 353, 360, 360, 473, 473, 479, 479, 574, 574, 575, 575, 710, 710, 713, 713, 949, 949, 953, 953, 1087, 1087, 1088, 1088, 1233, 1233, 1239, 1239]}, "(0, 0, ζ)": {"ζ = 0": [0, 0, 0, 22, 28, 28, 31, 36, 42, 48, 50, 54, 63, 65, 73, 74, 75, 76, 99, 120, 139, 152, 161, 164, 211, 215, 257, 263, 308, 314, 322, 326, 411, 411, 428, 428, 461, 463, 525, 526, 541, 543, 559, 560, 628, 630, 786, 787, 865, 866, 1001, 1002, 1074, 1079, 1126, 1126, 1221, 1242, 1245, 1262], "ζ = 1/4*": [7, 11, 18, 19, 26, 30, 31, 38, 42, 47, 50, 54, 59, 61, 73, 75, 75, 76, 103, 117, 141, 150, 162, 163, 211, 215, 258, 262, 309, 313, 323, 325, 411, 411, 428, 428, 461, 463, 525, 526, 541, 543, 559, 560, 629, 629, 786, 787, 865, 865, 1001, 1002, 1075, 1078, 1126, 1126, 1223, 1236, 1251, 1261], "ζ = 1/2": [13, 13, 20, 20, 30, 30, 35, 35, 44, 44, 51, 51, 57, 57, 74, 74, 76, 76, 111, 111, 145, 145, 163, 163, 213, 213, 260, 260, 311, 311, 324, 324, 411, 411, 428, 428, 462, 462, 526, 526, 542, 542, 560, 560, 629, 629, 786, 786, 865, 865, 1002, 1002, 1077, 1077, 1126, 1126, 1228, 1228, 1257, 1257]}}, "density_of_states": {"bin_width_cm-1": 100, "percent_of_modes": [31, 9, 7, 10, 9, 8, 3, 4, 1, 5, 4, 3, 7]}, "mean_frequency_cm-1": 429, "mean_frequency_by_element_cm-1": {"Tl": 43, "P": 617, "O": 495}, "debye_temperature_of_the_mean_frequency_K": 823, "widest_gap_cm-1": 92, "branch_groups": [{"branches": 24, "range_cm-1": [0, 173], "kinetic_energy_percent": {"Tl": 50, "O": 39, "P": 11}}, {"branches": 4, "range_cm-1": [211, 292], "kinetic_energy_percent": {"O": 92}}, {"branches": 8, "range_cm-1": [305, 432], "kinetic_energy_percent": {"O": 85, "P": 15}}, {"branches": 8, "range_cm-1": [461, 589], "kinetic_energy_percent": {"O": 71, "P": 29}}, {"branches": 4, "range_cm-1": [628, 797], "kinetic_energy_percent": {"P": 52, "O": 48}}, {"branches": 4, "range_cm-1": [865, 1006], "kinetic_energy_percent": {"O": 85, "P": 15}}, {"branches": 4, "range_cm-1": [1046, 1129], "kinetic_energy_percent": {"O": 74, "P": 26}}, {"branches": 4, "range_cm-1": [1221, 1296], "kinetic_energy_percent": {"O": 53, "P": 47}}], "zero_point_energy_meV_per_atom": 79.8, "vibrational_free_energy_meV_per_atom": {"50 K": 78, "100 K": 73, "200 K": 56, "298 K": 31, "600 K": -78, "1000 K": -274}, "vibrational_entropy_J_per_K_mol_atoms": {"50 K": 6.5, "100 K": 12.5, "200 K": 21.0, "298 K": 27.3, "600 K": 41.1, "1000 K": 52.8}, "isochoric_heat_capacity_J_per_K_mol_atoms": {"50 K": 7.1, "100 K": 10.2, "200 K": 14.5, "298 K": 17.4, "600 K": 21.8, "1000 K": 23.6}, "isochoric_specific_heat_at_298_K_J_per_g_K": 0.306, "mean_on_site_force_constant_N_per_m": {"Tl": 28, "P": 990, "O": 358}, "rms_displacement_along_one_axis_at_298_K_Å": null, "rms_displacement_along_one_axis_at_0_K_Å": null, "rms_displacement_by_axis_at_298_K_Å": null}, "structure": {"cell": {"a": 6.299, "b": 4.273, "c": 13.092, "beta": 111.49}, "sites": [["Tl", "4e", 0.1861, 0.1615, 0.4103], ["P", "4e", 0.3585, 0.5068, 0.6819], ["O", "4e", 0.1457, 0.139, 0.1852], ["O", "4e", 0.3612, 0.6555, 0.5796], ["O", "4e", 0.4362, 0.7446, 0.282]], "relaxed_in": "r²SCAN", "starting_structure": "a calculated one from the Open Quantum Materials Database"}, "ground_state": {"method": "r²SCAN", "program": "dft", "energy_above_hull_meV_per_atom": 0, "magnetic_order": "none"}, "notes_on_the_results": {"notes": ["No mode is imaginary at the wavevectors that were calculated. Between them the interpolation dips to 12i cm⁻¹ in a few modes, which is probably its own error. Calculated directly at q = (0, 1/6, 0), where it gave 12i, the lowest mode is 13 cm⁻¹. At its other dips, calculated directly, the lowest mode is 14 cm⁻¹ at q = (1/6, 0, 1/3).", "The zone's boundary is listed only where a wave doubles the cell. The softest mode there has 69% of its kinetic energy on Tl, 19% on O and 12% on P, and moves the atoms mostly along a.", "The displacements are unsettled and may be far off, and the sums at 50 to 200 K are less sure than the rest, since they rest on the longest waves, which the interpolation makes too soft.", "A mode at Γ or on the zone's boundary is too soft, beside the calculation's noise, to be sure of its frequency or that it's real."]}, "run_times": {"this_property": ["r²SCAN single point, 3 runs (20 atoms): from 15 s (36 k-points) to 25 s (48 k-points) on 4 vCPUs (AMD EPYC), summing to 60 s.", "r²SCAN single point, 168 runs: from 6 s (20 atoms, 48 k-points) to 2.5 min (120 atoms, 8 k-points) on 16 vCPUs, summing to 64 min.", "r²SCAN DFPT permittivity and Born charges with their ground state (20 atoms, 36 k-points, further k-points of its own for the field's response): 19 s on 16 vCPUs (AMD EPYC).", "phonopy, phonon spectrum and thermal properties from given force constants (20 atoms): 6 s on 4 vCPUs (AMD EPYC).", "phonopy, phonon density of states from given force constants (20 atoms): 3 s on 4 vCPUs (AMD EPYC).", "phonopy, phonon dispersion from given force constants (20 atoms): 1 s on 4 vCPUs (AMD EPYC).", "Together these used 17 vCPU-hours."]}}